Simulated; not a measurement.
{"fragment": "NH3", "formula": "H3N", "face": "TiN(100)", "about": "Part of a network of reactions for the thermal atomic layer deposition of TiN on itself. The slab was cut from the crystal at rev-vdW-DF2's lattice (a = 4.230 Å), and is 6.4 Å thick, with its lowest 50% of atoms held and N and Ti outermost. In rev-vdW-DF2 it had the lowest surface energy of 6 endings with the film's own formula, of 6 low-index faces that aren't polar, each in its smallest cell. In rev-vdW-DF2's tests of this slab with Cl, CO and an adatom, a finer k-mesh than the energies' moved an energy of adsorption by up to 0.03 eV (1.4%), a wider cell (where the site was the same) by 0.010 eV (0.5%), and more held layers by 0.12 eV (6.2%), where the percentages are of those energies' mean size. Its low work function can bring the program's warning of density in the vacuum, but 7.5 Å more vacuum moved the energies of NH₃, NH₂ and Br by under 0.001 eV (0.1% of their binding). Vibrations are taken on a rigid slab, so by the reduced mass the stretch of a bond to one of its N, other than H's, can be a quarter or more too low.", "method": "Plane-wave PAW DFT. rev-vdW-DF2 made the structures and vibrations, from starts that learned potentials proposed, and r²SCAN+rVV10, optB88-vdW and RPBE are single points on those structures. optB88-vdW is close kin to rev-vdW-DF2, so their agreement shows little, and RPBE has no dispersion, so it binds large fragments too weakly. A star marks what is adsorbed. Each fragment is alone in its cell on a clean face, where a film that grows is crowded and rough. Energies are electronic, with no zero-point energy unless they say so. The slab is Ti48N48, with its lowest 48 atoms held, in a cell of 1.07 nm² by 22.5 Å, with a dipole correction. Its k-mesh is 2×2 shifted for structures and 3×3 for energies, which are extrapolated from a Gaussian smearing of 0.2 eV. Each energy had a search for lower electronic states. rev-vdW-DF2's also tested for a magnet, and the other methods have spin only where it found one. Free molecules and solids were relaxed in rev-vdW-DF2 too, in cells and meshes of their own, and each method has one cutoff for them and the slab. Atoms count as bonded within 1.22 times the sum of their covalent radii plus 0.1 Å, and hollows of different stacking aren't told apart. Wavenumbers are with the slab held still, so by the reduced mass the stretch of a bond to one of its atoms is too low, by up to about half where that atom is much the lighter.", "search": "The learned potential PET-MAD relaxed 32 starts, which were made by docking it at random sites. It then tried 16 changes to the lowest. Another learned potential relaxed 96 more starts. DFT relaxed 1 of the proposed structures.", "known_errors": ["Against 9 binding energies of H, O and small molecules on Ru, Rh and Ir, derived from measurements, the mean absolute error was 0.33 eV (29% of the mean size) in rev-vdW-DF2, 0.49 (43%) in r²SCAN+rVV10, 0.33 (29%) in optB88-vdW and 0.29 (25%) in RPBE. In rev-vdW-DF2, all of them were too strong. RPBE's error is mostly that of NH₃ and two alkanes, which it binds too weakly or not at all. In rev-vdW-DF2, 7 differences between them of over 0.2 eV (0.61 on average) were 25% off, and 100% had the right sign. So rev-vdW-DF2 missed our pass mark (0.2 eV and 25%, with differences under 50% off and 85% right in sign). Trends between faces are barely tested. No measured case had a halogen, a precursor or a large ligand, or was on Mo or a compound.", "A random 75 early fragments were searched again, about three times as hard and from another seed. In rev-vdW-DF2 that found a state over 0.1 eV lower (3% of a mean formation energy) in 6 of them, by at most 0.8 eV. The larger ones among them had had about 50 to 65 starts on PET-MAD, where later ones have 112."], "adsorption_energy_eV": {"reaction": "NH3(g) → NH3*", "rev-vdW-DF2": -0.86, "r²SCAN+rVV10": -0.93, "optB88-vdW": -0.89, "RPBE": -0.37, "range": "0.56 eV, 73% of their mean size (0.07 eV without RPBE)", "signs": "agree"}, "desorption": {"about": "Whole, by detailed balance with an ideal gas, assuming that every collision sticks with no barrier, on 15 sites a nm². It may react sooner. The adsorbate's atoms vibrate harmonically on a rigid slab, with imaginary modes and those under 50 cm⁻¹ raised to that, which understates the entropy of what is loosely bound.", "°C": [200, 300, 400], "rev-vdW-DF2_zero_point_change_on_adsorbing_eV": 0.09, "free_energy_of_adsorption_at_10_Pa_eV": {"rev-vdW-DF2": [0.26, 0.47, 0.68], "r²SCAN+rVV10": [0.18, 0.4, 0.61], "optB88-vdW": [0.23, 0.44, 0.65], "RPBE": [0.74, 0.96, 1.17]}, "log10_rate_constant_per_s": {"rev-vdW-DF2": [7.0, 8.4, 9.3], "r²SCAN+rVV10": [6.2, 7.7, 8.8], "optB88-vdW": [6.7, 8.1, 9.1], "RPBE": [12.2, 12.7, 13.0], "range": [6.0, 5.0, 4.2], "range_without_RPBE": [0.8, 0.7, 0.5]}}, "in_rev-vdW-DF2": {"bonded": "N to 1 Ti", "bonds_to_the_slab_Å": {"N1–Ti(s)": [2.29]}, "own_bonds_Å": {"N1–H2": 1.02, "N1–H3": 1.02, "N1–H4": 1.02}, "bader_charge_e": 0.03, "bader_charges_e": {"N1": -1.05, "H2": 0.36, "H3": 0.36, "H4": 0.36}, "work_function_eV": {"clean": 3.17, "with_it": 2.63}, "d_band_centre_of_the_bonded_atoms_when_clean_eV": 0.79, "largest_move_of_a_slab_atom_Å": 0.09, "wavenumbers_cm-1": "67 115 127 283 485 490 1111 1584 1600 3329 3448 3454", "structure_Å": "N1 0.00 0.00 2.23; H2 -0.78 0.52 2.65; H3 -0.04 -0.97 2.56; H4 0.88 0.41 2.57; Ti(s) -0.04 0.03 -0.06"}, "run_times": ["a search for a fragment's poses with the learned potential PET-MAD (100 atoms): 111 s on 16 vCPUs (Intel Xeon).", "relaxations with a learned potential, and not DFT (100 atoms): 8 s on one shared H100.", "rev-vdW-DF2 relaxation of a slab, 2 runs (96 to 100 atoms): 72 to 111 s each on 16 vCPUs (AMD EPYC, Intel Xeon).", "rev-vdW-DF2 single point on a slab, with a search for lower electronic states, 3 runs (96 to 100 atoms): 50 to 317 s each on 16 vCPUs (AMD EPYC, Intel Xeon).", "r²SCAN+rVV10 single point on a slab, with a search for lower electronic states, 2 runs (96 to 100 atoms): 131 to 424 s each on 16 vCPUs (AMD EPYC, Intel Xeon).", "optB88-vdW single point on a slab, with a search for lower electronic states, 2 runs (96 to 100 atoms): 54 to 105 s each on 16 vCPUs (AMD EPYC, Intel Xeon).", "RPBE single point on a slab, with a search for lower electronic states, 2 runs (96 to 100 atoms): 47 to 69 s each on 16 vCPUs (Intel Xeon).", "rev-vdW-DF2 force constants of an adsorbate by finite differences in the DFT code (100 atoms): 1,269 s on 16 vCPUs (Intel Xeon)."]}